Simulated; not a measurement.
{"formula": "Ca3Fe6Sn2O16", "space_group": "Pm", "property": "Bader charges", "method": {"name": "r²SCAN+U (U = 2.5 eV on Fe), with Bader's analysis of the density", "program": "our DFT code", "known_error": "In our tests on over 100 crystals, our DFT code's and VASP's mean charges of an element differed by 0.01 e in the median, and by about 0.3 e at most, in perchlorates, where our DFT code's match a calculation with all the electrons."}, "notes": ["Sites are numbered by element in the order of the structure's list, and are given only where an element's atoms differ by 0.05 e or more.", "A Bader charge is not an oxidation state: in a salt it's usually smaller, and in an alloy it also counts how the atoms share the space.", "Our own script averages the atoms' charges, and gives any maximum of the density on a bond between two like atoms of a non-metal or metalloid to those atoms.", "The values leave out spin–orbit coupling.", "The remaining notes are on the crystal's structure and ground state.", "In our tests on oxides, the gap in r²SCAN with a U missed measured ones by 0.5 eV on average, and was about as often too wide as too narrow.", "r²SCAN+U can choose the wrong magnetic order, or give one to a crystal that really has none."], "values": {"mean_charges_e": {"Ca": 1.57, "Fe": 1.9, "Sn": 2.53, "O": -1.32}, "charges_of_unlike_sites_e": {"Fe1": 1.88, "Fe2": 1.88, "Fe3": 1.9, "Fe4": 1.94, "Fe5": 1.89, "Fe6": 1.91, "O1": -1.29, "O2": -1.24, "O3": -1.32, "O4": -1.34, "O5": -1.38, "O6": -1.37, "O7": -1.31, "O8": -1.18, "O9": -1.33, "O10": -1.32, "O11": -1.37, "O12": -1.35, "O13": -1.34, "O14": -1.32, "O15": -1.37, "O16": -1.35}, "mean_basin_volumes_Å3": {"Ca": 10.9, "Fe": 7.9, "Sn": 10.0, "O": 13.0}}, "structure": {"cell": {"a": 9.263, "b": 3.077, "c": 10.834, "beta": 90.41}, "sites": [["Ca", "1a", 0, 0, 0], ["Ca", "1a", 0.4966, 0, 0.8161], ["Ca", "1b", 0.5069, 0.5, 0.3109], ["Fe", "1a", 0.3171, 0, 0.0444], ["Fe", "1a", 0.8176, 0, 0.7702], ["Fe", "1b", 0.1576, 0.5, 0.7624], ["Fe", "1b", 0.1839, 0.5, 0.2657], ["Fe", "1b", 0.6661, 0.5, 0.0474], ["Fe", "1b", 0.6969, 0.5, 0.5532], ["Sn", "1a", 0.3267, 0, 0.5524], ["Sn", "1a", 0.8391, 0, 0.267], ["O", "1a", 0.0527, 0, 0.2945], ["O", "1a", 0.1387, 0, 0.6463], ["O", "1a", 0.2293, 0, 0.8769], ["O", "1a", 0.3358, 0, 0.2287], ["O", "1a", 0.5417, 0, 0.4912], ["O", "1a", 0.6356, 0, 0.1822], ["O", "1a", 0.728, 0, 0.9443], ["O", "1a", 0.8161, 0, 0.5941], ["O", "1b", 0.172, 0.5, 0.0807], ["O", "1b", 0.2853, 0.5, 0.4332], ["O", "1b", 0.3757, 0.5, 0.6804], ["O", "1b", 0.4609, 0.5, 0.9954], ["O", "1b", 0.6669, 0.5, 0.7401], ["O", "1b", 0.7678, 0.5, 0.3732], ["O", "1b", 0.8703, 0.5, 0.1334], ["O", "1b", 0.9567, 0.5, 0.8283]], "relaxed_in": "r²SCAN+U (U = 2.5 eV on Fe)", "starting_structure": "a calculated one from the Materials Project"}, "ground_state": {"method": "r²SCAN+U", "program": "our DFT code", "energy_above_hull_meV_per_atom": 68, "magnetic_order": "ferrimagnetic"}, "run_times": {"this_property": ["Our DFT code, r²SCAN+U single point with Bader charges (27 atoms, 128 k-points, spin-polarised): 78 s on 16 vCPUs (AMD EPYC)."]}}